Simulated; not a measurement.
{"formula": "ScInS2", "space_group": "R-3m", "property": "point defect", "of": {"defect": "Zr on Sc's site"}, "method": {"name": "r²SCAN supercell at one k-point, searched from several starting structures in PBEsol, corrected for its size, and set against HSE06's band edges", "program": "VASP 6.6.1, with our DFT code for the band edges and the permittivity, and pydefect 0.10.1 for the correction"}, "notes": ["Charges from +1 to −1 were calculated, in a supercell of 48 atoms whose images lie 10.8 Å apart. There, at one mean-value k-point, away from Γ, VASP relaxed eleven defect structures with PBEsol, and then, with r²SCAN, the best at each charge that the defect held. A relaxation stops, often at its first step in the second functional, once it is predicted to gain under 4 meV more in the first or 8 meV in the second, and that gain is counted. One that runs out of steps may have up to 50 meV left. The size correction (after Kumagai and Oba) uses a static permittivity of 44 to 119 by axis.", "Only the nearest neighbours are listed, so longer bonds may be left out."], "caution": "Some of these results are doubtful; see the notes after them.", "values": {"host_band_gap_eV": 0.83, "stable_charges": [1, 0], "transition_levels": [{"charges": "+1/0", "above_valence_band_eV": 0.83, "below_conduction_band_eV": 0.0, "kind": "shallow donor"}], "formation_energy_with_fermi_level_at_valence_band_top_eV": {"+1": -0.54, "0": 0.29}, "formation_energy_with_fermi_level_in_mid_gap_eV": -0.13, "growth_for_these_energies": {"favours_the_defect": "most", "chemical_potentials_from_elements_at_0_K_eV": {"Zr": -2.56, "Sc": -3.37}, "in_equilibrium_with": ["the phases into which the crystal would decompose, in its place", "elemental In", "solid Sc₂S₃ from the Materials Project", "solid InS (structure by analogy)", "solid Zr₅S₈ (structure by analogy)"]}}, "structure": {"cell": {"a": 3.753, "c": 22.289}, "sites": [["Sc", "3a", 0, 0, 0], ["In", "3b", 0, 0, 0.5], ["S", "6c", 0, 0, 0.2691]], "relaxed_in": "r²SCAN", "starting_structure": "a calculated one from the Alexandria database"}, "ground_state": {"method": "r²SCAN", "program": "our DFT code", "energy_above_hull_meV_per_atom": 49, "magnetic_order": "none"}, "notes_on_the_results": {"notes": ["Aligned by the mean electrostatic potential, HSE06's valence-band top lies 0.18 eV below r²SCAN's, and its conduction-band bottom 0.04 eV above r²SCAN's, whose gap is 0.62 eV with the supercell's settings. Unless it is said below, a deep level stays put while those edges move, so its depth changes by that edge's shift.", "The level (+1/0) is shallow: no deeper state of its electron was found by a search that began in PBEsol, and a hydrogen-like model with a calculated band mass of 0.85 free-electron masses binds it by under 0.01 eV.", "At a charge of +1, it has 6 S at 2.58 Å, where Sc had 6 S at 2.60 Å.", "These energies put the crystal 49 meV per atom above its competing phases of other formulas, so it is taken as level with them, which narrows the chemical potentials' range or fixes them.", "Where Zr has a partly filled d or f shell, its levels are less sure, since r²SCAN misplaces such a shell. At a charge of −1 the extra electrons spread widely from each of the search's usual starting structures that settled in PBEsol, whose conduction band lies too low. So four distorted starting structures were relaxed again at a k-point where that band lies 0.30 eV higher. None gave a settled structure with those electrons localised in the gap. A DX centre isn't ruled out.", "With the Fermi level at the valence-band top, the formation energy is 1.35 eV at a charge of −1. By these runs that charge is never stable, and in a larger cell the defect may not keep it.", "With the Fermi level less than 0.54 eV above the valence-band top its energy is below zero, so it would form until it had pushed the Fermi level back.", "The remaining notes are on the crystal's structure and ground state.", "Another structure of this formula, one built by analogy with a form of TlScS₂, in space group P6_3/mmc, lies 7 meV per atom below the crystal.", "At its size, the gap in r²SCAN is typically 20 to 40% too narrow, by our tests, and can be under half the real one."], "on_the_method": {"known_error": "Twenty donors' levels were 0.15 eV from measured ones on average, but the seven deeper than 0.1 eV were 0.4 off and the worst 1.4; formation energies were 0.5 eV off for Schottky and Frenkel pairs, nearly all in halides, and a like calculation of neutral oxygen vacancies was 0.8 eV off."}}, "run_times": {"this_property": ["Our DFT code, r²SCAN single point, 2 runs (4 atoms): 4 s (100 k-points) and 4 s (400 k-points) on 4 vCPUs (Intel Xeon).", "Our DFT code, HSE06 single point with band energies (4 atoms, 196 k-points, bands at 2 k-points): 23 s on 16 vCPUs (Intel Xeon).", "Our DFT code, r²SCAN single point with band energies (4 atoms, 256 k-points, bands at 4 k-points): 4 s on 4 vCPUs (Intel Xeon).", "Our DFT code, r²SCAN DFPT Γ-point phonons, permittivity and Born charges with their ground state (4 atoms, 196 k-points, further k-points of its own for the field's response): 45 s on 4 vCPUs (Intel Xeon).", "Our DFT code, r²SCAN DFPT Γ-point phonons with their ground state (4 atoms, 722 k-points): 26 s on 16 vCPUs (Intel Xeon).", "pydefect, finite-size charge corrections, 10 runs: 2 to 3 s each on 4 vCPUs, summing to 26 s.", "Its runs, timed or not, include those on the perfect crystal, and any on an element, but not those behind its hull of competing phases."]}}